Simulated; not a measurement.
{"formula": "Ga3AsTeSe2", "space_group": "Cm", "property": "electric field gradients and quadrupole couplings", "method": {"name": "r²SCAN+rVV10", "program": "dft", "known_error": "In our tests on 74 crystals, 83 quadrupole couplings of various elements lay typically 10% from the measured ones, and within 25% four times in five, though small ones can be far off."}, "notes": ["The gradients are for atoms at rest. Vzz is the tensor's principal value of largest size. A coupling is the size of eQVzz/h, for the isotope's tabulated quadrupole moment Q (Stone, IAEA, INDC(NDS)-0833, 2021). A site's number counts its element's sites in the structure's order.", "Spin–orbit coupling is left out, which can move the gradients at and beside Te. In our tests it moved some heavy elements' by next to nothing, and Bi's in Bi₂Se₃ by over half."], "caution": "The crystal's structure or ground state is in some doubt; see the notes after the results.", "structure": {"cell": {"a": 13.237, "b": 3.976, "c": 6.844, "beta": 98.49}, "sites": [["Ga", "2a", 0, 0, 0], ["Ga", "2a", 0.2351, 0, 0.7787], ["Ga", "2a", 0.4878, 0, 0.5057], ["As", "2a", 0.4241, 0, 0.8233], ["Te", "2a", 0.6863, 0, 0.53], ["Se", "2a", 0.1786, 0, 0.0853], ["Se", "2a", 0.9208, 0, 0.3093]], "relaxed_in": "r²SCAN+rVV10", "starting_structure": "a calculated one, made by putting other elements into a structure from the Materials Project or the Crystallography Open Database and relaxing it with the learned potential PET-OMat"}, "values": {"sites": {"Ga1": {"Vzz_1e21_V_per_m2": 6.1, "asymmetry": 0.64, "isotope": "69Ga", "quadrupole_coupling_size_MHz": 25.2, "highest_NQR_line_MHz": 13.4}, "Ga2": {"Vzz_1e21_V_per_m2": -4.92, "asymmetry": 0.16, "isotope": "69Ga", "quadrupole_coupling_size_MHz": 20.4, "highest_NQR_line_MHz": 10.2}, "Ga3": {"Vzz_1e21_V_per_m2": -4.36, "asymmetry": 0.39, "isotope": "69Ga", "quadrupole_coupling_size_MHz": 18.0, "highest_NQR_line_MHz": 9.23}, "As": {"Vzz_1e21_V_per_m2": 3.36, "asymmetry": 0.25, "Vzz_axis": "towards a neighbouring Ga", "isotope": "75As", "quadrupole_coupling_size_MHz": 25.3, "highest_NQR_line_MHz": 12.8}, "Te": {"Vzz_1e21_V_per_m2": -20.4, "asymmetry": 0.54}, "Se1": {"Vzz_1e21_V_per_m2": -34.7, "asymmetry": 0.37}, "Se2": {"Vzz_1e21_V_per_m2": -20.7, "asymmetry": 0.24}}}, "ground_state": {"method": "r²SCAN+rVV10", "program": "dft", "energy_above_hull_meV_per_atom": 27, "magnetic_order": "none"}, "notes_on_the_results": {"notes": ["By Löwdin's projections, As's p orbital along the axis of Vzz holds 1.18 electrons, and the two across it 1.23 each on average. These counts move charge from anions to cations, so they compare only between sites with like neighbours, and to about 0.03 electron. In our tests an imbalance of under 0.2 electron followed the gradient poorly.", "The remaining notes are on the crystal's structure and ground state.", "In r²SCAN+rVV10, a gap as narrow as this crystal's is often half the real one, or less."]}, "run_times": {"this_property": ["r²SCAN+rVV10 single point with electric field gradients (7 atoms, 240 k-points): 31 s on 4 vCPUs (AMD EPYC).", "r²SCAN+rVV10 single point (7 atoms, 240 k-points): 38 s on 4 vCPUs (AMD EPYC).", "Together these used 4.6 vCPU-minutes."]}}